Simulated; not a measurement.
{"formula": "NiPS3", "space_group": "C2/m", "property": "altermagnetism and spin splitting", "method": {"name": "r²SCAN+rVV10", "program": "dft", "known_error": "Its classing of a given order agreed with a second analysis for all 137 antiferromagnets in our tests, so it is as sure as the calculated order and structure."}, "notes": ["The remaining notes are on the crystal's structure and ground state.", "Without a U, the gap in r²SCAN+rVV10 of a compound with moments on an open d shell can be several times too narrow.", "r²SCAN+rVV10 can choose the wrong magnetic order, or give one to a crystal that really has none."], "structure": {"cell": {"a": 5.806, "b": 10.053, "c": 6.628, "beta": 106.89}, "sites": [["Ni", "4g", 0, 0.1666, 0], ["P", "4i", 0.4423, 0, 0.8295], ["S", "4i", 0.2385, 0, 0.241], ["S", "8j", 0.2516, 0.3288, 0.2403]], "relaxed_in": "r²SCAN+rVV10", "starting_structure": "a calculated one from the Materials Project"}, "values": {"is_altermagnet": false, "largest_spin_moment_within_a_sphere_μB": 1.39}, "measured": ["Measured: ordered moment 1.05 μB (monoclinic layered honeycomb, for Ni, quoted from earlier experiment)."], "ground_state": {"method": "r²SCAN+rVV10", "program": "dft", "energy_above_hull_meV_per_atom": 0, "magnetic_order": "antiferromagnetic"}, "notes_on_the_results": {"notes": ["In the calculated order, spins are opposed in 1/3 of the Ni–Ni pairs at 3.35 Å. The real crystal's pattern can be another.", "It isn't an altermagnet, since a translation takes one spin's atoms to the other's, which makes the two spins' bands the same at every k-point. None of the orders that were searched is one."]}}